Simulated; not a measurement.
{"formula": "YTi6Sn4", "space_group": "R-3m", "property": "Mössbauer parameters", "of": {"nucleus": "119Sn"}, "method": {"name": "r²SCAN", "program": "dft", "known_error": "In our tests its isomer shifts missed 27 measured ones by 0.12 mm/s on average, and its splittings were typically a quarter off, and too large for tin(II)."}, "notes": ["The parameters are for atoms at rest. Velocities are for the γ ray of 23.87 keV. The splitting has the sign of eQVzz, for the excited level's tabulated quadrupole moment Q of −132 mb (Stone, IAEA, INDC(NDS)-0833, 2021). A site's number counts its element's sites in the structure's order.", "The hyperfine field rests on the calculated magnetic order, leaves out its orbital and dipolar parts, and isn't given as a value. At Sb in Pd₂MnSb it was 15% too large (Phys. Rev. C 13, OSTI 7362589).", "The isomer shift is against CaSnO₃ or SnO₂, from the density at the nucleus by a straight line that is fitted to the measured shifts of 27 sites. How well it ranks similar crystals hasn't been tested.", "Spin–orbit coupling is left out, which can move the gradients at and beside Sn. In our tests it moved some heavy elements' by next to nothing, and Bi's in Bi₂Se₃ by over half.", "The gradients are those of the magnetic state, whose order, uneven filling of the orbitals or slight distortion can give a site a gradient or an asymmetry that the structure's symmetry forbids.", "The remaining notes are on the crystal's structure and ground state.", "r²SCAN can give a metal moments that are too large, or that the real one lacks, and can choose the wrong order."], "values": {"sites": {"Sn1": {"isomer_shift_mm_per_s": 1.64, "quadrupole_splitting_mm_per_s": 0.3, "Vzz_1e21_V_per_m2": -3.59, "asymmetry": 0, "Vzz_axis": "along c (towards a neighbouring Y)", "contact_hyperfine_field_T": null}, "Sn2": {"isomer_shift_mm_per_s": 1.77, "quadrupole_splitting_mm_per_s": 1.46, "Vzz_1e21_V_per_m2": -17.6, "asymmetry": 0, "Vzz_axis": "along c", "contact_hyperfine_field_T": null}}, "mean_isomer_shift_mm_per_s": 1.7}, "structure": {"cell": {"a": 5.808, "c": 22.867}, "sites": [["Y", "3a", 0, 0, 0], ["Ti", "18h", 0.161, 0.839, 0.4379], ["Sn", "6c", 0, 0, 0.1288], ["Sn", "6c", 0, 0, 0.332]], "relaxed_in": "r²SCAN", "starting_structure": "a calculated one from the Open Quantum Materials Database"}, "ground_state": {"method": "r²SCAN", "program": "dft", "energy_above_hull_meV_per_atom": 0, "magnetic_order": "ferromagnetic"}, "notes_on_the_results": {"notes": ["At Sn1 the calculation gives a contact hyperfine field of −32.2 T, counted as positive along the crystal's net spin moment.", "At Sn2 the calculation gives a contact hyperfine field of −28.1 T, counted as positive along the crystal's net spin moment.", "By Löwdin's projections, Sn1's valence shell holds 1.38 s and 3.41 p electrons, of which the p orbital along the axis of Vzz holds 1.15 electrons, and the two across it 1.13 each on average; Sn2's valence shell holds 1.41 s and 3.19 p electrons, of which the p orbital along the axis of Vzz holds 1.20 electrons, and the two across it 0.99 each on average. These counts move charge from anions to cations, so they compare only between sites with like neighbours, and to about 0.03 electron. In our tests such counts followed large changes of a gradient, but not always those of about 10%. In a few test crystals an s electron was worth about +3.6 mm/s of shift, and a p electron −0.4."]}, "run_times": {"this_property": ["r²SCAN single point with electric field gradients, 2 runs (11 atoms, spin-polarised): 29 s (500 k-points) and 47 s (1,323 k-points) on 16 vCPUs (AMD EPYC).", "r²SCAN single point (11 atoms, 784 k-points, spin-polarised): 42 s on 16 vCPUs (AMD EPYC).", "Together these used 31 vCPU-minutes."]}}